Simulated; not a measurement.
{"film": "amorphous In–Ga–Zn oxide (In:Ga:Zn = 2:1:1)", "defect": "one H in an oxygen vacancy", "series": "Single H atoms in oxygen vacancies in amorphous In–Ga–Zn oxide (In:Ga:Zn = 2:1:1), from site to site", "method": "Plane-wave PAW DFT in our DFT code, at the one k-point (¼, ¼, ¼) and at the film's own fixed lattice. r²SCAN found the structures, with the middle of a smooth cutoff at 330 eV in the searches and then at 540 eV. HSE06, DD-PBE0 and HISS are single points at those structures, at 510 eV. DD-PBE0 has 1/ε∞ = 0.267 of exact exchange, by the film's calculated ε∞, and HISS is a double range-separated hybrid. An even number of electrons was relaxed without spin, and then tested for a lower magnetic state in r²SCAN, but in the hybrids only at saddles with a narrow gap. \"HSE06, relaxed\" is no single point, but has each structure converged again in HSE06. At each charge DFT relaxed starting structures about the site, and for a full shell that stayed there a learned potential proposed more. The lowest form at the site was taken, which needn't be the lowest in the cell. Where hops were searched, it then settled, step by step, into any lower minimum that it reaches with its electrons kept, either over less than 0.2 eV or, if that minimum is no hop away, by a way no higher than its lowest hop. Values are for the settled form unless they say otherwise. Only forms with the H on metal were searched, and a hydroxyl beside trapped electrons may lie lower. Further electrons count as the defect's if a metal within 4.2 Å of the H has a good share of them, so their trap may be a new bond beside it. Some starts at −1 moved metals or an O by 1 to 3 Å to make room for one, and how fast such a form arises is unknown. The learned potential followed up only the first round of those starts, and only where that gave a new or lower form. A formation energy has the Fermi level at the conduction edge, counts O from ½O₂ and H from ½H₂ at rest, and has Kumagai and Oba's correction for a charge's images. A level (q/q′) is the Fermi level at which those charges tie. Levels are counted from the same method's conduction edge in the perfect cell, with its atoms at rest, so a negative one is in the gap and a positive one in the band. That edge is at Γ, from a 2×2×2 mesh. Electrons that spread over more than a quarter of the atoms are the band's, and give no value. Atoms' shares and charges, lengths and harmonic wavenumbers are r²SCAN's. A free energy adds the ideal gas and three modes for each atom that comes or goes, and no other change in the film's vibrations or edges. To see whether the glass itself had relaxed, each full shell's form was undone, with any missing O put back in the best of up to 25 holes. A form one hop away wasn't, and may include such a gain. It's the end of one of the lowest few hops, and others may end lower. In, Ga and Zn count as bonded to O within 2.65, 2.35 and 2.5 Å, and to H within 2.45, 2.2 and 2.25. A bond to O is broken or made if it passes that by 0.15 Å on both sides. Coordinates are in Å from the O, the vacant site, the H or the middle of two H.", "film's_making": "The film is modelled by 8 cubic, periodic and stoichiometric cells of 171 atoms, with no surface and no hydrogen of their own. A learned potential cooled each from a melt, at 10 K/ps from 1,900 to 700 K, at no pressure. r²SCAN relaxed the cells to zero pressure, though a cube keeps a shear stress of about 1 GPa, and aged them: it put a vacancy (neutral, and +2) or a proton at each O, or a hydride beside each metal atom, relaxed, undid that and relaxed again, and kept any form that was over 0.04 eV lower with no O–O or metal–metal bond. A wider search can still find lower ones. A sputtered or ALD film isn't made so, and its structure may differ.", "known_errors": "At 34 sites r²SCAN's search was repeated with twice the effort and another seed. Of their 60 forms, 49 kept their energy within 0.05 eV. Seven came out lower, by up to 0.4 eV (about 30% of r²SCAN's gap), and four higher, by up to 0.75. Forms in five compositions were relaxed again in cells eight times as large, in r²SCAN at the lower cutoff and with no new search. Some bare vacancies then gave their electrons to the band, and fell by 0.4 to 1.5 eV (30% of r²SCAN's gap or more), so the small cell can hold forms that a film wouldn't. They were all three neutral ones whose filled level lay within 0.3 eV of the conduction edge, three of 13 from there to 0.7, and seven of nine at +1 within 0.6, but none of 13 deeper forms. With electrons kept at the defect, 39 levels moved by 0.05 eV (root mean square; 4% of that gap), and 81 formation energies by 0.06, but 20 others, in which more than five atoms move over 0.5 Å, by 0.18 (15%). At the same structures, 16 r²SCAN levels differed in VASP by 0.04 eV, and 40 formation energies by 0.07 (root mean squares; 3 and 5% of the gap). From each method's conduction edge, 29 levels lay on average 0.57 eV higher in r²SCAN than in the RPA with G₀W₀'s edge, and 0.40 higher in HSE06 (19 and 14% of G₀W₀'s gap). DD-PBE0's and HISS's differed from the RPA's by 2 and 5% of it (root mean squares), though their gaps are 17% wider. Those tests were made before starts that rearrange the film were added at −1. With about twice the starts, that form's energy then stayed within 0.05 eV at 11 of 16 sites, fell at two, by up to 0.7 eV (about half of r²SCAN's gap), and rose at three, by up to 0.5. In cells eight times as large, 20 forms with two electrons trapped beside one H were relaxed again too. Five of the nine whose filled level lay over r²SCAN's conduction edge or within 0.3 eV of it gave them to the band, but none of 11 deeper ones. With their electrons kept, their levels moved by 0.05 eV (root mean square; 3% of r²SCAN's gap). ", "lab_check": "We found no measured thermodynamic level or formation energy of this defect in an amorphous film, so those and their trends with composition are unchecked. In crystalline ZnO, r²SCAN makes H on an O site a shallow donor, as is observed. Five of hydrogen's harmonic wavenumbers in crystalline ZnO and In₂O₃ were 5.3% from measured ones in r²SCAN (root mean square, with the stretches' anharmonicity taken out), which just misses our bar of 5%. This defect's two were 8% low and 5% high. HSE06's gap of amorphous InGaZnO₄ is 21% under measured ones, and DD-PBE0's and HISS's are 8 to 9% over.", "cell": {"atoms": "In36 Ga18 Zn18 O99", "side_Å": 13.0, "film's_density_g/cm³": 6.1}, "site": "cell 3, site 115 (In3Zn), an O that was chosen at random, apart from its cell's others", "that_O_in_the_perfect_film": {"its_metals_(and_how_many_O_each_has)": "Zn at 1.97 Å (4 O), In at 2.16 Å (5 O), In at 2.18 Å (6 O), In at 2.26 Å (6 O)", "Bader_charge_e": -1.31, "electron's_potential_energy_over_the_mean_at_O_eV": 0.05, "atoms_within_3.5_Å_xyz": "O 0.00 0.00 0.00; Zn -1.87 0.56 0.28; In -0.32 -1.82 1.12; In 0.73 -0.93 -1.83; In 0.73 2.01 0.73; O -1.35 2.41 0.11; O -2.00 -0.68 1.86; O 0.33 -2.76 -0.59; O 2.67 -0.98 -1.04; O -0.22 0.50 -3.00; O 0.17 1.42 2.83; O 2.62 1.11 1.43; O 1.16 -1.66 2.54; O 1.17 2.88 -1.29"}, "cell's_gap_eV": {"r²SCAN": 1.32, "HSE06": 2.39, "DD-PBE0": 3.25, "HISS": 3.36, "HSE06, relaxed": 2.46}, "calculated_static_permittivity_in_the_correction": 13.8, "charges": [{"charge": "+1", "starting_structures": "28", "hydrogen_is": "H on metal", "hydrogen": [{"nearest_O_Å": 2.594, "its_metals": "Zn at 1.70 Å (3 O), In at 2.08 Å (5 O), In at 2.17 Å (4 O)", "Bader_charge_e": -0.51}], "from_the_chosen_site_Å": 0.53, "film's_change": {"furthest_move": "O by 0.89 Å", "move_over_0.5_Å": "2 O", "bonds_broken": "1 Zn–O", "bonds_made": "1 Zn–O"}, "atoms_within_3.5_Å_xyz": "H 0.00 0.00 0.00; Zn -1.45 0.79 0.42; In 1.02 -0.71 -1.68; In -0.14 -1.73 1.31; O 0.62 -2.48 -0.44; O -1.68 -0.41 2.02; O -0.86 2.58 0.70; O 0.07 0.75 -2.75; O 2.88 -0.56 -0.76; In 1.16 2.60 1.24; O -3.00 0.78 -0.69; O 1.42 -1.38 2.53; O -0.42 -1.96 -2.84", "H's_wavenumbers_cm⁻¹": [1425, 906, 588], "formation_energy_eV": {"r²SCAN": 3.02, "HSE06": 3.0, "DD-PBE0": 3.38, "HISS": 3.57, "HSE06, relaxed": 3.08}, "of_which_the_images'_correction_in_r²SCAN_eV": 0.08, "to_add_for_a_free_energy_eV": {"note": "Those two gases can't be in equilibrium together. In H₂, water sets a far lower potential for O, which wasn't calculated."}}, {"charge": "0", "starting_structures": "6, of which 4 gave electrons to the conduction band", "hydrogen_is": "H on metal", "hydrogen": [{"nearest_O_Å": 2.652, "its_metals": "In at 2.01 Å (5 O), In at 2.25 Å (4 O), In at 2.28 Å (4 O)", "Bader_charge_e": -0.46}], "trapped_electrons": {"of_the_highest_filled_level": "In with 4 O has 17% (and gains 0.37 e), In with 4 O has 10% (and gains 0.30 e)", "closest_of_those_metals": "In–In at 3.03 Å, against 3.25 in the perfect film"}, "from_the_chosen_site_Å": 0.41, "film's_change": {"furthest_move": "O by 1.67 Å", "move_over_0.5_Å": "4 O and 2 Zn", "bonds_broken": "3 In–O and 1 Zn–O", "bonds_made": "1 In–O and 4 Zn–O"}, "trapped_electrons'_Kohn–Sham_level_eV": {"r²SCAN": 0.22, "HSE06": -0.21, "DD-PBE0": -0.97, "HISS": -0.71, "HSE06, relaxed": -0.38}, "formation_energy_eV": {"r²SCAN": 4.49, "HSE06": 4.29, "DD-PBE0": 4.33, "HISS": 4.68, "HSE06, relaxed": 4.32}}, {"charge": "−1", "starting_structures": "74, of which 51 gave electrons to the conduction band, 4 trapped their charge elsewhere in the film and 1 went to another place or bonding", "hydrogen_is": "H on metal", "hydrogen": [{"nearest_O_Å": 2.52, "its_metals": "In at 1.78 Å (4 O), Zn at 1.88 Å (4 O)", "Bader_charge_e": -0.43}], "trapped_electrons": {"of_the_highest_filled_level": "In with 4 O has 19% (and gains 0.60 e), In with 4 O has 15% (and gains 0.54 e)", "closest_of_those_metals": "In–In at 2.78 Å, against 3.25 in the perfect film"}, "from_the_chosen_site_Å": 0.94, "film's_change": {"furthest_move": "O by 1.73 Å", "move_over_0.5_Å": "3 O, 2 Zn and 1 In", "bonds_broken": "6 In–O and 1 Zn–O", "bonds_made": "2 In–O and 5 Zn–O"}, "atoms_within_3.5_Å_xyz": "H 0.00 0.00 0.00; In 1.09 1.29 0.55; Zn -1.87 0.11 0.17; O -1.55 1.77 -0.90; O -1.71 -1.47 1.37; In -0.13 -2.67 0.31; O 0.51 0.67 2.60; In 0.76 -1.75 -2.16; O 1.32 2.10 -1.59; Zn -0.54 -0.98 2.84; O 2.93 0.35 1.09; In -0.38 1.68 -2.77; O 1.04 -2.23 2.15; O -0.14 -0.31 -3.29; O 2.71 -1.71 -1.26", "H's_wavenumbers_cm⁻¹": [1551, 784, 682], "trapped_electrons'_Kohn–Sham_level_eV": {"r²SCAN": -0.19, "HSE06": -0.79, "DD-PBE0": -1.58, "HISS": -1.34, "HSE06, relaxed": -0.84}, "formation_energy_eV": {"r²SCAN": 4.81, "HSE06": 4.3, "DD-PBE0": 3.96, "HISS": 4.29, "HSE06, relaxed": 4.27}, "of_which_the_images'_correction_in_r²SCAN_eV": 0.11, "to_add_for_a_free_energy_eV": {"note": "Those two gases can't be in equilibrium together. In H₂, water sets a far lower potential for O, which wasn't calculated."}}], "level_(+1/−1)_from_the_conduction_edge_eV": {"r²SCAN": 0.89, "HSE06": 0.65, "DD-PBE0": 0.29, "HISS": 0.36, "HSE06, relaxed": 0.6}, "stable_charge_at_the_conduction_edge,_before_any_hop": {"r²SCAN": "+1", "HSE06": "+1", "DD-PBE0": "+1", "HISS": "+1", "HSE06, relaxed": "+1"}, "those_methods_agree_on_it": true, "formation_energy_of_this_site's_vacancy_with_no_H,_before_any_settling_elsewhere,_by_charge_eV": {"+2": {"r²SCAN": 3.19, "HSE06": 3.28, "DD-PBE0": 4.04, "HISS": 4.29, "HSE06, relaxed": 3.4}, "0": {"r²SCAN": 3.76, "HSE06": 3.56, "DD-PBE0": 3.61, "HISS": 4.02, "HSE06, relaxed": 3.57}}, "energy_of_filling_it_from_H₂,_for_each_H,_with_electrons_at_the_conduction_edge_eV": {"from charge 0 to +1": {"r²SCAN": -0.74, "HSE06": -0.56, "DD-PBE0": -0.23, "HISS": -0.44, "HSE06, relaxed": -0.49}, "from charge +2 to +1": {"r²SCAN": -0.17, "HSE06": -0.28, "DD-PBE0": -0.66, "HISS": -0.72, "HSE06, relaxed": -0.32}}, "notes": ["At charge 0, in r²SCAN, HSE06 and relaxed HSE06, the highest filled level lies over the conduction edge or within 0.6 eV of it, so in a larger cell the band may take its electrons.", "At charge 0, the program warns of unconfirmed_state in relaxed HSE06.", "At charge −1, in r²SCAN, the highest filled level lies over the conduction edge or within 0.3 eV of it, so in a larger cell the band may take its electrons.", "At charge −1, a start whose charge was trapped further off, and so doesn't count as this defect's, lay 0.5 eV lower in the search.", "At charge −1, the film doesn't go back once the defect is undone, but in r²SCAN stays 0.40 eV over where it began."], "note_on_the_runs": "A run of rough relaxations has up to four, with the time of all and the steps of the longest.", "run_times": ["rough r²SCAN relaxations of a search, in our DFT code, 14 runs (171 atoms): 52 to 442 s each on 8 vCPUs (AMD EPYC).", "relaxations with a learned potential, and not DFT, 2 runs (171 atoms): 7 to 8 s each on one shared H100.", "rough r²SCAN relaxations of a search, in our DFT code, 29 runs (171 atoms): 221 to 4,244 s each on 4 vCPUs (AMD EPYC, Intel Xeon).", "r²SCAN relaxation and single point, in our DFT code, 6 runs (171 atoms): 244 to 1,187 s each on 8 vCPUs (AMD EPYC, Intel Xeon).", "single points in HSE06, DD-PBE0, HISS, with the search for lower states, in our DFT code, 2 runs (171 atoms): 40 to 51 s each on one H200.", "HSE06 relaxation and single point, in our DFT code, 2 runs (171 atoms): 23 to 24 s each on one H200.", "r²SCAN force constants by finite differences, in our DFT code, 3 runs (171 atoms): 298 to 1,289 s each on 8 vCPUs (AMD EPYC, Intel Xeon).", "single points in HSE06, DD-PBE0, HISS, with the search for lower states, in our DFT code, 2 runs (171 atoms): 65 to 233 s each on one H100.", "HSE06 relaxation and single point, in our DFT code, 2 runs (171 atoms): 23 to 81 s each on one H100.", "the molecule O₂ in each method, in our DFT code (2 atoms): 291 s on 8 vCPUs (AMD EPYC).", "the molecule H₂ in each method, in our DFT code (2 atoms): 179 s on 8 vCPUs (AMD EPYC).", "single points in r²SCAN, HSE06, DD-PBE0, HISS, with the search for lower states, in our DFT code (171 atoms): 134 s on one H200.", "single points in HSE06, with the search for lower states, in our DFT code (171 atoms): 36 s on one H200."]}